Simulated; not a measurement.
{"material": "CuPd(110) on VC(110) (rock salt structure)", "family": "metal films on conducting carbides and nitrides", "design": {"metal": "CuPd(110)", "substrate": "VC(110)"}, "interface": "CuPd(110) on VC(110) (rock salt structure)", "metal_structure": "caesium chloride", "model": "A clean film on a clean face, at 0 K. It is strained to a common cell with at least six of its atoms to a layer, and never to a smaller one or a multiple of that, even where the two lattices match, so it usually meets the face at many different sites. The work of adhesion is the work to part them, or twice the metal's surface energy if that is less. The contact angle follows from it by the Young–Dupré equation.", "method": "r²SCAN+rVV10 with PAW at 450 eV, in the DFT code. The learned potential PET-MAD searched for the face's reconstruction and the film's placing, and DFT relaxed the lowest that it found, with the ceramic's lower half held and the film's outer layers rigid. There is no dipole correction. The ceramic's surface energy is that of the lowest reconstruction that PET-MAD found in short searches of the face's smallest cell and of larger ones, by r²SCAN+rVV10, with its own PAW datasets and a smooth cutoff centred on 390 eV. It was relaxed on the slab's top, and the underside's share was taken off, so that the value is for a slab with it on both faces. A longer search might lower it. Each material's crystal, the ceramic's surface energy, the metal's and an insulator's band edges were calculated once beforehand, and aren't among this design's timed runs. The crystals and edges are from the DFT code, and a surface energy whose method isn't given above is from the DFT code.", "check_against_measurements": {"summary": "The work of adhesion was compared with published wetting, mostly read at second hand (Samsonov 1980, Xiao 1996, Nicholas 1998, Frage 2002, and others). Nearly all is of liquid drops, whose works were divided by 0.78, the median ratio of the liquids' measured tensions to the calculated surface energies. Only six pairs on these crystals were scored, too few for a verdict. Changes between Ag, Cu, Co and Ni on TiN were 0.89 J/m² off, against 1.68 for predicting none. The one change of substrate was 2.7 J/m² off, against a single doubtful angle for Co on ZrN, so the least change is supported only for a change of metal. On TiN and TiC, Ag, Cu, Co and Sn came out 0.5 to 1.2 J/m² too high. Pairs that reacted in the laboratory or were disputed were left out, though some are allowed here, such as Co on TiC. The angle was not scored, and the height is unchecked. Those six are all on the rock salt structure. Two that were found later, Cu on Mo₂C and Ag on Ti₂SnC, were missed by 0.1 and 0.2 J/m². The second was calculated to wet fully, so its value is just twice silver's surface energy. The other structures are unchecked, as are films of Sb, Bi and compounds.", "properties": {"work of adhesion": {"bar": "missed, with an error in a change of 1.30 J/m² where at most 0.45 was allowed, on 4 independent changes where 8 were needed", "least_change_taken_as_resolved": "1.5 J/m²"}}}, "warnings": ["The film is perfectly ordered, and none of its elements is let gather at a face. Its contact angle is only formal."], "caution": "Some of these results are doubtful; see the notes after them.", "work_of_adhesion_J_per_m2": null, "work_to_part_J_per_m2": null, "work_to_part_before_sides_relax_J_per_m2": null, "work_to_part_by_PET_MAD_J_per_m2": null, "given_back_as_sides_relax_J_per_m2": null, "contact_angle_degrees": null, "metal_surface_energy_J_per_m2": 1.95, "ceramic_surface_energy_mean_of_both_faces_J_per_m2": 3.3, "first_layer_above_highest_ceramic_atom_angstrom": 1.83, "first_layer_to_nearest_ceramic_atom": {"Cu–C": {"least_angstrom": 1.91, "mean_angstrom": 2.35, "film_atoms": 3, "film_atoms_near_the_least": 2, "near_means_within_angstrom": 0.35}, "Cu–V": {"least_angstrom": 2.51, "mean_angstrom": 2.62, "film_atoms": 3, "film_atoms_near_the_least": 3, "near_means_within_angstrom": 0.35}, "Pd–C": {"least_angstrom": 2.01, "mean_angstrom": 2.41, "film_atoms": 3, "film_atoms_near_the_least": 2, "near_means_within_angstrom": 0.35}, "Pd–V": {"least_angstrom": 2.54, "mean_angstrom": 2.65, "film_atoms": 3, "film_atoms_near_the_least": 3, "near_means_within_angstrom": 0.35}}, "in_the_top_angstrom_of_a_cell_of_the_bare_face": "1 C and 1 V, for the reconstruction under the film", "area_angstrom2": 36.3, "film_principal_strains": [-0.0134, -0.0134], "angle_as_laid_between_film_shortest_in_plane_bond_and_face_shortest_repeat_degrees": 15.8, "k_mesh": [5, 4, 1], "crystals": ["CuPd is indexed in Pm-3m, with a = 2.966 Å, as DFT relaxed it. It started from the Crystallography Open Database's entry 9008813, which PET-MAD relaxed first."], "structure_relaxed_by_PET_MAD": {"cell_angstrom": [[2.926, 4.138, 0.0], [-5.852, 4.138, 0.0], [0.0, 0.0, 26.787]], "elements": ["C", "C", "C", "V", "V", "V", "C", "C", "C", "V", "V", "V", "C", "C", "C", "V", "V", "V", "C", "C", "C", "V", "V", "V", "C", "C", "C", "V", "V", "V", "C", "C", "C", "V", "V", "V", "Pd", "Pd", "Pd", "Cu", "Cu", "Cu", "Pd", "Pd", "Pd", "Cu", "Cu", "Cu", "Pd", "Pd", "Pd", "Cu", "Cu", "Cu", "Pd", "Pd", "Pd", "Cu", "Cu", "Cu"], "positions_angstrom": [[-2.925, 6.21, 5.5], [0.002, 2.072, 5.5], [-2.925, 2.072, 5.5], [-2.925, 4.139, 5.727], [-5.851, 4.139, 5.727], [0.001, 4.139, 5.727], [-1.462, 4.14, 6.979], [-4.389, 4.14, 6.979], [1.464, 4.14, 6.979], [-1.462, 6.209, 6.954], [-4.388, 6.209, 6.954], [-1.462, 2.07, 6.954], [-2.926, 6.207, 8.469], [-0.0, 2.069, 8.469], [-2.926, 2.069, 8.469], [-2.926, 4.138, 8.469], [0.0, 0.0, 8.469], [-0.0, 4.138, 8.469], [-1.452, 4.137, 9.92], [-4.401, 4.138, 9.927], [1.466, 4.138, 9.932], [-1.465, 6.21, 9.922], [1.459, 2.074, 9.929], [-1.461, 2.066, 9.931], [-2.922, 6.207, 11.424], [0.003, 2.066, 11.437], [-2.929, 2.069, 11.421], [-2.922, 4.14, 11.386], [-5.862, 4.133, 11.447], [0.018, 4.138, 11.438], [-1.472, 4.13, 12.873], [-4.381, 4.138, 12.885], [1.443, 4.136, 13.034], [-1.452, 6.203, 12.704], [-4.382, 6.175, 12.704], [-1.472, 2.111, 12.716], [-1.299, 8.508, 14.888], [-5.215, 7.174, 14.901], [-6.091, 10.024, 15.003], [-2.773, 6.446, 14.972], [-3.715, 9.155, 14.792], [-4.672, 12.148, 14.76], [-2.16, 5.116, 17.061], [-3.161, 7.919, 17.063], [-4.119, 10.665, 16.972], [-1.673, 9.966, 17.033], [-5.578, 8.583, 17.088], [-6.581, 11.368, 17.094], [-1.186, 8.596, 19.19], [-5.087, 7.216, 19.19], [-6.063, 9.975, 19.19], [-2.649, 6.526, 19.19], [-3.624, 9.285, 19.19], [-4.6, 12.044, 19.19], [-2.161, 5.147, 21.287], [-3.136, 7.906, 21.287], [-4.112, 10.665, 21.287], [-1.673, 9.975, 21.287], [-5.575, 8.596, 21.287], [-6.55, 11.354, 21.287]]}, "structure_relaxed_by_DFT": {"cell_angstrom": [[2.926, 4.138, 0.0], [-5.852, 4.138, 0.0], [0.0, 0.0, 26.787]], "elements": ["C", "C", "C", "V", "V", "V", "C", "C", "C", "V", "V", "V", "C", "C", "C", "V", "V", "V", "C", "C", "C", "V", "V", "V", "C", "C", "C", "V", "V", "V", "C", "C", "C", "V", "V", "V", "Pd", "Pd", "Pd", "Cu", "Cu", "Cu", "Pd", "Pd", "Pd", "Cu", "Cu", "Cu", "Pd", "Pd", "Pd", "Cu", "Cu", "Cu", "Pd", "Pd", "Pd", "Cu", "Cu", "Cu"], "positions_angstrom": [[-2.925, 6.21, 5.5], [0.002, 2.072, 5.5], [-2.925, 2.072, 5.5], [-2.925, 4.139, 5.727], [-5.851, 4.139, 5.727], [0.001, 4.139, 5.727], [-1.462, 4.14, 6.979], [-4.389, 4.14, 6.979], [1.464, 4.14, 6.979], [-1.462, 6.209, 6.954], [-4.388, 6.209, 6.954], [-1.462, 2.07, 6.954], [-2.926, 6.207, 8.469], [0.0, 2.069, 8.469], [-2.926, 2.069, 8.469], [-2.926, 4.138, 8.469], [0.0, 0.0, 8.469], [0.0, 4.138, 8.469], [-1.454, 4.134, 9.916], [-4.397, 4.133, 9.917], [1.462, 4.136, 9.922], [-1.459, 6.202, 9.916], [1.46, 2.069, 9.916], [-1.46, 2.06, 9.929], [-2.925, 6.202, 11.396], [0.0, 2.064, 11.409], [-2.923, 2.065, 11.399], [-2.934, 4.13, 11.364], [-5.861, 4.128, 11.411], [0.012, 4.144, 11.399], [-1.459, 4.132, 12.897], [-4.388, 4.132, 12.86], [1.462, 4.134, 13.028], [-1.457, 6.186, 12.682], [-4.383, 6.168, 12.676], [-1.467, 2.11, 12.698], [-1.285, 8.531, 14.845], [-5.226, 7.197, 14.837], [-6.104, 10.028, 14.959], [-2.775, 6.474, 14.934], [-3.703, 9.166, 14.779], [-4.686, 12.144, 14.766], [-2.177, 5.122, 16.997], [-3.173, 7.923, 16.999], [-4.131, 10.669, 16.911], [-1.691, 9.977, 16.973], [-5.593, 8.589, 17.025], [-6.596, 11.368, 17.032], [-1.188, 8.604, 19.11], [-5.09, 7.225, 19.11], [-6.065, 9.984, 19.11], [-2.651, 6.535, 19.11], [-3.626, 9.294, 19.11], [-4.602, 12.053, 19.11], [-2.163, 5.156, 21.207], [-3.139, 7.914, 21.207], [-4.114, 10.673, 21.207], [-1.676, 9.983, 21.207], [-5.577, 8.604, 21.207], [-6.553, 11.363, 21.207]]}, "notes_on_the_results": {"warnings": ["The film wasn't laid on the reconstruction whose surface energy is given, but on a costlier one. On the lower one its height, its structure and any barrier could differ a good deal."], "why_null": "Values of work_of_adhesion_J_per_m2, work_to_part_J_per_m2, work_to_part_before_sides_relax_J_per_m2, work_to_part_by_PET_MAD_J_per_m2, given_back_as_sides_relax_J_per_m2 and contact_angle_degrees that aren't known to be sound are left out."}, "run_times": ["search of a film's placings with PET-MAD (60 atoms): 44 s on 16 vCPUs (AMD EPYC).", "r²SCAN+rVV10 relaxation of a slab, 5 runs (24 to 60 atoms): 31 to 170 s each on 16 vCPUs (AMD EPYC, Intel Xeon)."]}